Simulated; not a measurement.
{"fragment": "CCC", "formula": "C3", "face": "MnP-type RhSi(011)", "about": "Part of a survey of atoms and small clusters of C, B, Si and P, some with N or O, which a precursor or co-reactant might leave in the thermal atomic layer deposition of RhSi on itself. The slab was cut from the crystal at rev-vdW-DF2's lattice (a = 5.570, b = 3.107, c = 6.393 Å), and is 7.0 Å thick, with its lowest 50% of atoms held and Si outermost. In rev-vdW-DF2 it had the lowest surface energy of 38 endings of 9 low-index faces that aren't polar, each in its smallest cell, at chemical potentials midway between those of the film's equilibria with its two neighbouring solids. In rev-vdW-DF2's tests of this slab with Cl, CO and an adatom, a finer k-mesh than the energies' moved an energy of adsorption by up to 0.02 eV (1.2%), and more held layers by 0.05 eV (3.8%), where the percentages are of those energies' mean size. The film is taken to be this form of the crystal, though it may grow in another, or be amorphous.", "method": "Plane-wave PAW DFT. rev-vdW-DF2 made the structures and vibrations, from starts that learned potentials proposed, and r²SCAN+rVV10, optB88-vdW and RPBE are single points on those structures. optB88-vdW is close kin to rev-vdW-DF2, so their agreement shows little, and RPBE has no dispersion, so it binds large fragments too weakly. A star marks what is adsorbed. Each fragment is alone in its cell on a clean face, where a film that grows is crowded and rough. Energies are electronic, with no zero-point energy unless they say so. The slab is Rh48Si48, with its lowest 48 atoms held, in a cell of 1.58 nm² by 22.5 Å, with a dipole correction. Its k-mesh is 2×2 shifted for structures and 2×2 shifted for energies, which are extrapolated from a Gaussian smearing of 0.2 eV. Each energy had a search for lower electronic states. rev-vdW-DF2's also tested for a magnet, and the other methods have spin only where it found one. Free molecules and solids were relaxed in rev-vdW-DF2 too, in cells and meshes of their own, and each method has one cutoff for them and the slab. Atoms count as bonded within 1.22 times the sum of their covalent radii plus 0.1 Å, and hollows of different stacking aren't told apart. Wavenumbers are with the slab held still, so by the reduced mass the stretch of a bond to one of its atoms is too low, by up to about half where that atom is much the lighter.", "search": "The learned potential PET-MAD relaxed 112 starts, which were made by docking it at random sites. It then tried 64 changes to the lowest. Another learned potential relaxed 144 more starts. DFT relaxed 3 of the proposed structures.", "known_errors": ["Against 9 binding energies of H, O and small molecules on Ru, Rh and Ir, derived from measurements, the mean absolute error was 0.33 eV (29% of the mean size) in rev-vdW-DF2, 0.49 (43%) in r²SCAN+rVV10, 0.33 (29%) in optB88-vdW and 0.29 (25%) in RPBE. In rev-vdW-DF2, all of them were too strong. RPBE's error is mostly that of NH₃ and two alkanes, which it binds too weakly or not at all. In rev-vdW-DF2, 7 differences between them of over 0.2 eV (0.61 on average) were 25% off, and 100% had the right sign. So rev-vdW-DF2 missed our pass mark (0.2 eV and 25%, with differences under 50% off and 85% right in sign). Trends between faces are barely tested. No measured case had a halogen, a precursor or a large ligand, or was on Mo or a compound.", "No measured case had B, Si, P, a bare cluster or a C–C scission, and the error in an energy of formation grows with each atom.", "A random 75 early fragments were searched again, about three times as hard and from another seed. In rev-vdW-DF2 that found a state over 0.1 eV lower (3% of a mean formation energy) in 6 of them, by at most 0.8 eV. The larger ones among them had had about 50 to 65 starts on PET-MAD, where later ones have 112."], "first_starts_that_became_something_else_on_PET-MAD": {"cyclo[CCC]*": 3}, "formation_energy_eV": {"reaction": "3 CH4(g) → CCC* + 6 H2(g)", "rev-vdW-DF2": 6.48, "r²SCAN+rVV10": 7.12, "optB88-vdW": 6.44, "RPBE": 7.37, "range": "0.93 eV, 14% of their mean size (0.68 eV without RPBE)", "signs": "agree"}, "formation_energy_per_atom_eV": {"rev-vdW-DF2": 2.16, "r²SCAN+rVV10": 2.37, "optB88-vdW": 2.15, "RPBE": 2.46}, "in_rev-vdW-DF2": {"bonded": "C to 2 Rh and 1 Si; C to 1 Rh; C to 1 Rh and 1 Si", "bonds_to_the_slab_Å": {"C1–Si(s)": [1.85], "C1–Rh(s)": [2.19, 2.24], "C2–Rh(s)": [2.32], "C3–Si(s)": [1.84], "C3–Rh(s)": [2.28]}, "own_bonds_Å": {"C1–C2": 1.34, "C2–C3": 1.31}, "bader_charge_e": -1.83, "bader_charges_e": {"C1": -0.82, "C2": -0.28, "C3": -0.73}, "work_function_eV": {"clean": 4.84, "with_it": 4.98}, "d_band_centre_of_the_bonded_atoms_when_clean_eV": -2.06, "largest_move_of_a_slab_atom_Å": 0.37, "wavenumbers_cm-1": "227 291 332 390 437 466 544 1202 1676", "poses_and_their_eV_above_it_on_the_structures_mesh": [["C to 2 Rh and 1 Si; C to 1 Rh; C to 1 Rh and 1 Si", 0.0], ["C to 1 Rh and 1 Si; C to 1 Rh; C to 2 Rh and 1 Si", 0.02], ["C to 1 Rh and 1 Si; C to 1 Rh; C to 2 Rh and 1 Si", 0.42]], "structure_Å": "C1 0.00 0.00 0.95; C2 -0.70 1.13 1.20; C3 -1.60 2.07 1.12; Rh(s) -0.78 -1.11 -0.77; Rh(s) 0.77 1.44 -0.57; Si(s) 1.56 -0.80 0.35; Rh(s) -1.27 3.38 -0.71; Si(s) -3.23 2.21 0.27"}, "run_times": ["a search for a fragment's poses with the learned potential PET-MAD (99 atoms): 463 s on 16 vCPUs (AMD EPYC).", "relaxations with a learned potential, and not DFT (99 atoms): 15 s on one shared H100.", "rev-vdW-DF2 relaxation of a slab, 4 runs (96 to 99 atoms): 34 to 408 s each on 16 vCPUs (AMD EPYC, Intel Xeon).", "rev-vdW-DF2 single point on a slab, with a search for lower electronic states, 3 runs (96 to 99 atoms): 20 to 427 s each on 16 vCPUs (AMD EPYC, Intel Xeon).", "r²SCAN+rVV10 single point on a slab, with a search for lower electronic states, 2 runs (96 to 99 atoms): 98 to 297 s each on 16 vCPUs (AMD EPYC, Intel Xeon).", "optB88-vdW single point on a slab, with a search for lower electronic states, 2 runs (96 to 99 atoms): 34 to 154 s each on 16 vCPUs (AMD EPYC, Intel Xeon).", "RPBE single point on a slab, with a search for lower electronic states, 2 runs (96 to 99 atoms): 19 to 28 s each on 16 vCPUs (AMD EPYC, Intel Xeon).", "rev-vdW-DF2 force constants of an adsorbate by finite differences in the DFT code (99 atoms): 1,221 s on 16 vCPUs (Intel Xeon)."]}